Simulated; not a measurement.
{"property": "capture of carriers at a defect's level", "host": "α-Al₂O₃", "formula": "Al2O3", "space_group": "R-3c", "defect": "In on a site of Al", "symbol": "In_Al", "level": "(-1/-2)", "series": ["Capture at the levels of In_Al in α-Al₂O₃", "Capture at the (-1/-2) level of In_Al in α-Al₂O₃, alone and with a neighbouring defect", "Capture at the (-1/-2) level of defects on a site of Al in α-Al₂O₃", "Capture at the (-1/-2) level of In on a cation's site, in several hosts"], "method": "Every value is calculated by DFT, and not measured, in our plane-wave PAW DFT code. Each is under its method's name: the screened hybrid HSE06; DD-r²SCAN, which is r²SCAN with a share of 1/ε∞ = 0.322 of unscreened exact exchange; the middle-range hybrid HISS; or plain r²SCAN, whose gap is too narrow. The cell has 190 sites, on r²SCAN's lattice, with one mean-value k-point and smooth cutoffs centred on 510 eV (HSE06 and HISS) and 540 eV (DD-r²SCAN and r²SCAN). Each charge's start came from a search of many sites, shapes and spins in r²SCAN and HSE06. HSE06 relaxed those starts. To find two states that a downhill path joins, one charge's structure is then given the other charge and relaxed. Each method relaxed both states at those spins, and followed each along the line through the minima, with closed shells kept unpolarised. Lower electronic states were searched for at both minima's structures, and not at the other points. The points take a looser SCF tolerance than the default, which moved a test's energy by under 0.2 meV. Where the carrier leaves its orbital on the defect, the difference of the two curves is extended as a straight line. Levels have Kumagai and Oba's correction (Phys. Rev. B 89, 195205), and count from that method's own band edges. The ions beyond the cell are added, as a second vibration that a point charge displaces, to the relaxation energies, Huang–Rhys factors, light, barriers and cross-sections. Cross-sections follow Alkauskas, Yan and Van de Walle (Phys. Rev. B 90, 075202), on each method's anharmonic curves. All take HSE06's electron–phonon coupling with the bands within 26 meV of the edge, uncorrected for the cell's charge, and a point charge's Sommerfeld factor at HSE06's harmonic mean mass. That analysis is by our own code. There is no spin–orbit coupling, dispersion term, vibrational entropy or narrowing of the gap by vibrations.", "lab_check": {"result": "This kind missed most of the marks that were set before it was compared with measurements. Only its levels passed. The figures are HSE06's, mostly for Si, Ge and GaN, and no gate oxide or silicon nitride was checked.", "levels": "Passed in HSE06 and DD-r²SCAN, and missed in the other two. 55 of 57 were found, and missed by 0.13 eV on average (10% of the gap), and by up to 0.67. DD-r²SCAN's missed by 0.13, HISS's by 0.18 and r²SCAN's by 0.28. Differences within a host missed by 0.14 eV, which is 90% of their mean size, though those over 0.2 eV had the right sign in 93% of pairs. The only three in oxides (Ga₂O₃ and ZnO) were all about 0.4 eV too shallow (34 to 71% of their depth). HSE06's gaps of GaN and AlN are 8% too narrow, and the other hybrids' 5 to 16% too wide. Oxides' gaps may be further off.", "relaxation_energies": "Missed. 20 were too large by 0.17 eV on average (53% of the measured mean), as an offset and not a factor, and the other hybrids' were larger still. In GaN about 0.07 eV of that comes from how the measured ones are defined. Changes within a host were good to 28%, and those over 0.1 eV had the right sign in 96% of pairs. Ten phonon energies were 37% too low, largely as they leave out the ions beyond the cell.", "light": "Missed. All 16 energies were too low, by 0.45 eV on average (17%; DD-r²SCAN's missed by 12% and HISS's by 11%) and by up to 1.3 in ZnO, though changes over 0.2 eV within a host all had the right sign. Ten widths in GaN were within 11% on average, but their order was unreliable.", "cross_sections": "Missed badly. 30 of 44 got a value. The 16 that release under three times their relaxation energy were off by a median factor of 10, and by up to 10⁵. The other 14 were off by a median factor of about 6,000, and by up to 10¹⁰ or more, nearly all too low, as were all 7 at attractive centres.", "barriers": "Missed. The cross-sections' own had a value for only 11, which missed by 0.02 eV on average, or as much as their size. Of the 16 classical barriers on the curves, 8 were under 0.1 eV, and the rest were 0.12 to 2.3 eV. So a high barrier or a small cross-section here doesn't show that the real capture is slow."}, "known_error": "A random sample, of 69 levels of 25 defects, was repeated in HSE06 in a cell about twice as large, at one k-point. In gaps over 2 eV the levels moved by 0.3% of the gap on average, the relaxation energies by 1.5% of their mean and the barriers by 5% of theirs. In narrower gaps those were 1.3%, 7% and 27%, the last mostly in a few cases. Cross-sections typically moved under twofold, but at worst by over 10⁵ (in Ge). By the later, fuller set of those repeats, about one in nine distances between the minima, and one in seven Huang–Rhys factors, moved by 10% or more. Searching 26 crossings in all coordinates changed their barriers by about 20% of their mean, and lowered 5 by over 0.1 eV. In a small cell, VASP's HSE06 repeated 172 sums of the two relaxation energies to 0.3% of their mean in the wider gaps, and to 0.5% in the narrower. In one more it ended in another electronic state, and was 55% higher. A barrier that rests on an extended curve is rough. Searching 47 defects again, with three times the random moves, found a state that was over 0.1 eV lower at 5 of their 154 stable charges (3%), all in oxides.", "definitions": "Q is the mass-weighted distance along the straight line from the higher charge's minimum (x = 0) to the lower's (x = 1). A charge's relaxation energy is its energy at the other's structure above its own minimum. Its phonon energy is from the cell's curvature along Q about that minimum, and its Huang–Rhys factor counts the phonons in its relaxation. A barrier on the curves is the least classical energy at which the two states meet, with the carrier at its band's edge. Tunnelling or a crossing off the line can make a real activation energy far lower, and a repulsive centre's field adds to it. Marcus's is (released − λ)²/4λ, for the mean relaxation energy λ, where the two are within twofold. A capture is inverted if it releases more than the final charge's relaxation energy. Light's energies are vertical ones, between the level and that band's edge. They're given where they lie in the gap and both charges keep the carrier on the defect, and don't show that it glows. A width is at half height, for a Gaussian. It takes one vibration along the line for all those in the cell, and so is narrower than they would give wherever soft and stiff ones both take part. A cross-section is for direct capture by many phonons alone, into one final structure, and is the coefficient over √(3kT/m), with the density-of-states mass. It leaves out capture through excited or hydrogen-like states, other vibrations, Auger capture and light, so a real one can be far larger. The carrier is taken to be in its band, though many oxides trap holes by themselves. A host's atom between the sites, with an empty site beside it, has sometimes just swung aside by about 1 Å, with its bonds whole. A small v is a vacancy.", "notes_with_values_in_HSE06_unless_they_name_another_method": ["Some of these results are doubtful; see the notes after them."], "band_gap_eV": {"HSE06": 8.11, "DD-r²SCAN": 10.15, "HISS": 9.45, "r²SCAN": 7.15}, "level_above_valence_band_eV": {"HSE06": 7.37, "DD-r²SCAN": 8.67, "HISS": 8.21, "r²SCAN": 6.63}, "distance_between_the_minima_u½Å": {"HSE06": 2.53, "DD-r²SCAN": 2.49, "HISS": 2.51, "r²SCAN": 2.45}, "longest_move_of_an_atom_Å": {"HSE06": 0.2, "DD-r²SCAN": 0.19, "HISS": 0.19, "r²SCAN": 0.19}, "part_of_each_relaxation_energy_from_ions_beyond_the_cell_eV": 0.39, "states": [{"charge": -1, "net_spin_μB": 1, "structure_in_HSE06": "One In lies 0.35 Å from a 6-fold site of Al, with 6 O at 2.10 to 2.34 Å.", "relaxation_energy_eV": {"HSE06": 1.45, "DD-r²SCAN": 1.55, "HISS": 1.58, "r²SCAN": 1.4}, "phonon_energy_meV": {"HSE06": 38, "DD-r²SCAN": 41, "HISS": 41, "r²SCAN": 37}, "Huang_Rhys_factor": {"HSE06": 32.0, "DD-r²SCAN": 32.0, "HISS": 33.0, "r²SCAN": 31.0}}, {"charge": -2, "net_spin_μB": 0, "structure_in_HSE06": "One In lies 0.55 Å from a 6-fold site of Al, with 6 O at 2.19 to 2.53 Å.", "relaxation_energy_eV": {"HSE06": 1.28, "DD-r²SCAN": 1.46, "HISS": 1.5, "r²SCAN": 1.16}, "phonon_energy_meV": {"HSE06": 36, "DD-r²SCAN": 39, "HISS": 39, "r²SCAN": 36}, "Huang_Rhys_factor": {"HSE06": 28.0, "DD-r²SCAN": 31.0, "HISS": 32.0, "r²SCAN": 25.0}}], "electron_capture": {"reaction": "In_Al(-1) + e⁻ → In_Al(-2)", "centre": "repulsive", "energy_released_eV": {"HSE06": 0.75, "DD-r²SCAN": 1.48, "HISS": 1.23, "r²SCAN": 0.52}, "barrier_on_the_curves_eV": {"HSE06": 0.07, "DD-r²SCAN": 0.0, "HISS": 0.01}, "Marcus's_barrier_eV": {"HSE06": 0.07, "DD-r²SCAN": 0.0, "HISS": 0.02, "r²SCAN": 0.11}, "absorbed_light_that_frees_the_carrier_eV": {"HSE06": 2.2, "DD-r²SCAN": 3.02, "HISS": 2.81, "r²SCAN": 1.92}, "direct_multiphonon_cross_section_at_300_K_cm²": {"HSE06": 2.3e-16, "DD-r²SCAN": 1.9e-15, "HISS": 1.2e-15, "r²SCAN": 5.6e-17}, "its_range_among_the_hybrids_in_decades": 0.9, "in_HSE06": {"coupling_eV_per_u½Å": 0.16, "coupling_taken_at": "In_Al(-2)", "Sommerfeld_factor_at_300_K": 0.011, "coefficient_at_300_K_cm³_per_s": 4.4e-09, "cross_section_cm²": {"150 K": 4.6e-17, "450 K": 5.3e-16}, "its_activation_energy_near_300_K_eV": 0.06}}, "hole_capture": {"reaction": "In_Al(-2) + h⁺ → In_Al(-1)", "centre": "attractive", "energy_released_eV": {"HSE06": 7.37, "DD-r²SCAN": 8.67, "HISS": 8.21, "r²SCAN": 6.63}, "barrier_on_the_curves_eV": {"HSE06": "over 2.5", "DD-r²SCAN": "over 2.5", "HISS": "over 2.5", "r²SCAN": "over 2.5"}, "Marcus's_barrier_eV": {"HSE06": "over 2.5", "DD-r²SCAN": "over 2.5", "HISS": "over 2.5", "r²SCAN": "over 2.5"}, "emitted_light_eV": {"HSE06": 5.91, "DD-r²SCAN": 7.12, "HISS": 6.63, "r²SCAN": 5.23}, "its_width_at_0_K_eV": {"HSE06": 0.67, "DD-r²SCAN": 0.69, "HISS": 0.7, "r²SCAN": 0.67}, "absorbed_light_that_frees_the_carrier_eV": {"DD-r²SCAN": 10.13}, "doubts_on_the_cross_section": "In HSE06 the capture releases over three times its relaxation energy, where one vibration gives far too little, and other routes usually take over. An attractive centre often captures much faster through its hydrogen-like states.", "direct_multiphonon_cross_section_at_300_K_cm²": {"HSE06": "under 1e-24", "DD-r²SCAN": "under 1e-24", "HISS": "under 1e-24", "r²SCAN": "under 1e-24"}, "in_HSE06": {"coupling_eV_per_u½Å": 0.0084, "coupling_taken_at": "In_Al(-1)", "Sommerfeld_factor_at_300_K": 31.0}}, "agreement_between_methods": {"the_level_lies": {"in the gap's upper half": "HSE06, DD-r²SCAN, HISS and r²SCAN"}, "the_lower_barrier_on_the_curves_is": {"the electron's": "HSE06, DD-r²SCAN, HISS and r²SCAN"}, "the_electron's_capture_is": {"not inverted": "HSE06, HISS and r²SCAN", "inverted": "DD-r²SCAN"}, "the_hole's_capture_is": {"inverted": "HSE06, DD-r²SCAN, HISS and r²SCAN"}, "range_of_λ_among_the_hybrids_as_percent_of_its_mean": 12}, "atoms_in_HSE06": {"orbital_that_takes_the_carrier": "By Löwdin's projections at x = 0.5 and one k-point, which can make like atoms differ, it has 46% on In1 (mostly s), 8% on O2 (mostly p), 8% on O3 (mostly p) and 8% on O1 (mostly p), and 3% on the half of the atoms that is furthest from the defect.", "bonds_and_near_distances_that_change_most_Å_from_-1_to_-2": ["O4–In1 2.339 → 2.531", "O6–In1 2.339 → 2.531", "O5–In1 2.339 → 2.531", "O2–In1 2.098 → 2.194", "O1–In1 2.098 → 2.194", "O3–In1 2.098 → 2.195"], "columns": "atom | place at x = 0, in Å from the defect's middle | move to x = 1, in Å | moments at x = 0 and 1, in μB | Bader charges likewise", "nearest_atoms": ["In1 | 0.00 0.00 0.00 | 0.00 0.00 0.20 | 0.39 0.00 | 1.46 0.89", "O1 | 2.03 -0.12 0.50 | 0.14 0.00 -0.02 | 0.10 0.00 | -1.65 -1.70", "O2 | -1.12 -1.70 0.50 | -0.07 -0.12 -0.02 | 0.10 0.00 | -1.65 -1.70", "O3 | -0.91 1.82 0.50 | -0.07 0.12 -0.02 | 0.10 0.00 | -1.65 -1.70", "O4 | 0.80 -1.31 -1.76 | 0.01 -0.02 -0.04 | 0.02 0.00 | -1.68 -1.70", "O5 | -1.53 -0.04 -1.76 | -0.02 0.00 -0.04 | 0.02 0.00 | -1.68 -1.70", "O6 | 0.73 1.35 -1.76 | 0.01 0.02 -0.04 | 0.02 0.00 | -1.68 -1.70"]}, "curves_in_HSE06": {"columns": "x | Q in u½Å | the cell's energy in eV above its own minimum, of In_Al(-1) | of In_Al(-2). Brackets mark a point that the curve leaves out, as one charge's electrons are changing their state there or before it, and a dash one that wasn't obtained.", "points": ["-2.46 | -6.22 | 4.440 | –", "-1.28 | -3.22 | 1.181 | (2.635)", "-0.75 | -1.90 | 0.559 | (1.990)", "-0.36 | -0.91 | 0.138 | (1.440)", "0.00 | 0.00 | 0.000 | 0.888", "0.25 | 0.63 | 0.068 | 0.530", "0.50 | 1.26 | 0.270 | 0.244", "0.75 | 1.90 | 0.603 | 0.062", "1.00 | 2.53 | 1.060 | 0.000", "1.38 | 3.48 | 1.970 | 0.143", "1.77 | 4.48 | 3.191 | 0.597", "2.19 | 5.53 | 4.732 | 1.394", "2.63 | 6.66 | 6.649 | 2.591"]}, "host_crystal": {"primitive_cell_Å": ["-4.7596 0.0000 0.0000", "2.3798 -4.1219 0.0000", "-2.3798 1.3740 4.3321"], "supercell_matrix": [[-2, -3, -1], [0, 2, -1], [3, 0, -1]], "nearest_image_Å": 12.7, "means_over_directions_in_r²SCAN": {"optical_permittivity": 3.1, "static_permittivity": 10.1, "mean_longitudinal_optical_phonon_meV": 108}, "masses_of_one_band_and_valley_in_HSE06": {"electron": {"density_of_states": 0.38, "harmonic_mean": 0.38}, "hole": {"density_of_states": 2.1, "harmonic_mean": 0.9}}}, "notes_on_the_results": {"notes_with_values_in_HSE06_unless_they_name_another_method": ["In_Al(-1) is never the lowest charge (a negative U), by at least 0.05 eV: 0 and -2 are equal at 7.41 eV from the valence band's edge."]}, "run_times": ["HSE06 relaxation and search for lower electronic states in our DFT code, 2 runs (190 atoms): 18 to 23 s each on one H100.", "HSE06 relaxation and search for lower electronic states in our DFT code (190 atoms): 535 s on 32 vCPUs (Intel Xeon).", "HSE06 in our DFT code: both charges' relaxations, the points of both curves, and the searches for lower electronic states (190 atoms): 148 s on one H100.", "HSE06 relaxation of the perfect supercell, and band edges in the primitive cell, in our DFT code (190 atoms): 22 s on one H200.", "HSE06 electron–phonon couplings with the band edges in our DFT code (190 atoms): 108 s on one H100.", "DD-r²SCAN in our DFT code: both charges' relaxations, the points of both curves, and the searches for lower electronic states (190 atoms): 239 s on one H100.", "DD-r²SCAN relaxation of the perfect supercell, and band edges in the primitive cell, in our DFT code (190 atoms): 14 s on one H200.", "HISS in our DFT code: both charges' relaxations, the points of both curves, and the searches for lower electronic states (190 atoms): 174 s on one H100.", "HISS relaxation of the perfect supercell, and band edges in the primitive cell, in our DFT code (190 atoms): 28 s on one H200.", "r²SCAN in our DFT code: both charges' relaxations, the points of both curves, and the searches for lower electronic states (190 atoms): 635 s on 32 vCPUs (AMD EPYC 9755).", "r²SCAN relaxation of the perfect supercell, and band edges in the primitive cell, in our DFT code (190 atoms): 12 s on 32 vCPUs (AMD EPYC)."]}